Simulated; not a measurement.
{"formula": "K2AgInF6", "space_group": "R-3", "property": "Bader charges", "method": {"name": "r²SCAN, with Bader's analysis of the density", "program": "our DFT code", "known_error": "In our tests on over 100 crystals, our DFT code's and VASP's mean charges of an element differed by 0.01 e in the median, and by about 0.3 e at most, in perchlorates, where our DFT code's match a calculation with all the electrons."}, "notes": ["A Bader charge is not an oxidation state: in a salt it's usually smaller, and in an alloy it also counts how the atoms share the space.", "Our own script averages the atoms' charges, and gives any maximum of the density on a bond between two like atoms of a non-metal or metalloid to those atoms.", "The remaining notes are on the crystal's structure and ground state.", "r²SCAN puts Cu's and Ag's filled d levels too high, so such a compound's gap is typically 1 to 2 eV too narrow, and can close."], "structure": {"cell": {"a": 6.299, "c": 14.547}, "sites": [["K", "6c", 0, 0, 0.2542], ["Ag", "3a", 0, 0, 0], ["In", "3b", 0, 0, 0.5], ["F", "18f", 0.0362, 0.4354, 0.2487]], "relaxed_in": "r²SCAN", "starting_structure": "a calculated one from the Open Quantum Materials Database"}, "values": {"mean_charges_e": {"K": 0.9, "Ag": 0.8, "In": 2.16, "F": -0.79}, "mean_basin_volumes_Å3": {"K": 20.0, "Ag": 19.6, "In": 11.1, "F": 16.0}}, "ground_state": {"method": "r²SCAN", "program": "our DFT code", "energy_above_hull_meV_per_atom": 14, "magnetic_order": "none"}, "run_times": {"this_property": ["Our DFT code, r²SCAN single point with Bader charges (10 atoms, 6×6×6 k-mesh): 16 s on 4 vCPUs (Intel Xeon)."]}}